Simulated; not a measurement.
{"material": "amorphous Mg₂Y₂O₅ on InGaAs₂", "family": "amorphous insulators on silicon, germanium and other cubic channels", "design": {"channel": "InGaAs2", "host": "Y", "guest": "Mg", "share": 0.5, "nitrogen": 0}, "what": "one periodic stack of amorphous Mg₂Y₂O₅ and InGaAs₂(001), with two interfaces", "formula": "Ga24In24Mg34Y34As40O97", "method": "A stack is periodic, with two abrupt interfaces on InGaAs₂(001), and has no native oxide, interlayer, hydrogen or fixed charge. Both of the channel's faces end in Ga and In. The insulator has just enough extra anions to take the electrons of the faces' cut bonds. The channel is an unstrained, ordered cell of eight atoms, and not a random alloy. The insulator was melted and quenched between the faces by the learned potential PET-MAD, with every mass set to 25 u, under restraints that keep the channel whole, its back bonds free of anions, the anions apart and the film unpolarised. Then r²SCAN relaxed it for up to about eight steps at one k-point, with the channel's inner planes held, and lined up the two sides by the potentials at their atoms. The insulator's edges are medians over 6 cells of the glass alone, which PET-MAD quenched and r²SCAN relaxed. They are from PBE0 with 1/ε∞ of exact exchange, in one snapshot of PET-MAD's zero-point and 300 K vibrations. The channel's edges are HSE06's at r²SCAN's lattice, with the valence edge raised as spin–orbit coupling raises r²SCAN's. The code is our DFT code, but for the channel's lattice and spin–orbit shift and the glass's ε∞, which are VASP's.", "check_against_measurements": {"summary": "This method failed its check, against internal photoemission from one group on 12 channels and photoemission from seven groups on silicon. Between channels, a change in the insulator's conduction edge over the channel's valence edge was 0.68 eV off (root mean square), where 0.5 was allowed and predicting no change gives 0.70. A change of insulator was 0.69 eV off for electrons, against 0.64, and 0.87 for holes, against 0.92. Without silica, both were about twice as far off as predicting no change. Against internal photoemission, the conduction edges of insulators other than silica lay 0.5 eV too low on silicon, on average, and 0.5 eV too high on germanium. Barriers for holes were 0.7 eV too high on average, and Al₂O₃'s and HfO₂'s on silicon 0.9 to 2.3 eV too high. Nine of the alloy channels weren't compared, SiGe among them. The channel's gap, which the barrier for electrons subtracts, is unchecked, as are the density, the permittivity and the bonds.", "properties": {}}, "caveats": ["The potential feels no long-range field, and it sets where the ions near the interface end up, and so the interface's dipole. Melting eight pairs again in r²SCAN moved their mean barriers by up to 0.7 eV, and the standard errors leave that out.", "A stack has a gap if r²SCAN gives it over 0.3 eV at its one k-point. The others are averaged in, and the mean is unsound if they are the majority.", "By our own rule, a cell is partly crystallised if its cations' strongest Bragg peak is over half a perfect crystal's. Glassy ones have 0.15 to 0.4 of it, and some lie between.", "The hybrid's gaps of these glasses can miss those of real films by about 2 eV either way. Silica's is 9.9 eV against a measured 8.9 (Afanas'ev and Stesmans, 2000)."], "this_stack": {"electron_barrier_ev": 2.238, "hole_barrier_ev": 2.913, "r2scan_gap_at_one_k_point_ev": 1.512}, "mean_of_all_stacks": {"electron_barrier_ev": 2.428, "hole_barrier_ev": 2.721, "percent_with_a_gap": 100.0}, "partly_crystallised": false, "strongest_bragg_peak_of_the_cations": 0.14, "mean_atom_of_the_channel_faces": {"bonds_to_insulator_anions": 2.062, "bonds_to_insulator_cations": 0.188, "bonds_along_the_face": 0.0, "share_with_under_four_bonds": 0.0}, "largest_force_left_ev_angstrom": 0.456, "quench_ps": 14.1, "structure_from_learned_potential": {"lattice_angstrom": [[11.782, 0.0, 0.0], [0.0, 11.782, 0.0], [0.0, 0.0, 33.197]], "sites_fractional": [["Ga", 0.0497, 0.0496, 0.444], ["In", 0.2639, 0.2681, 0.4458], ["Ga", 0.9831, 0.5091, 0.4429], ["In", 0.2821, 0.7846, 0.4447], ["Ga", 0.463, 0.0082, 0.4371], ["In", 0.774, 0.2871, 0.4438], ["Ga", 0.5512, 0.5354, 0.4493], ["In", 0.7703, 0.7497, 0.4483], ["As", 0.123, 0.3933, 0.4028], ["As", 0.3798, 0.1463, 0.3937], ["As", 0.123, 0.8842, 0.4011], ["As", 0.4042, 0.6368, 0.4047], ["As", 0.6189, 0.3851, 0.4007], ["As", 0.8959, 0.1383, 0.4032], ["As", 0.615, 0.8793, 0.4047], ["As", 0.8891, 0.6395, 0.3954], ["Ga", 0.0081, 0.2593, 0.3563], ["In", 0.2515, 0.0032, 0.3535], ["Ga", 0.0091, 0.7612, 0.354], ["In", 0.2617, 0.5124, 0.3573], ["Ga", 0.5082, 0.2598, 0.3535], ["In", 0.7542, 0.0042, 0.3585], ["Ga", 0.5076, 0.7558, 0.356], ["In", 0.7527, 0.5059, 0.3543], ["As", 0.1151, 0.125, 0.3105], ["As", 0.385, 0.375, 0.3105], ["As", 0.1151, 0.625, 0.3105], ["As", 0.385, 0.875, 0.3105], ["As", 0.6151, 0.125, 0.3105], ["As", 0.885, 0.375, 0.3105], ["As", 0.6151, 0.625, 0.3105], ["As", 0.885, 0.875, 0.3105], ["Ga", 0.0, 0.0, 0.2662], ["In", 0.25, 0.25, 0.2662], ["Ga", 0.0, 0.5, 0.2662], ["In", 0.25, 0.75, 0.2662], ["Ga", 0.5, 0.0, 0.2662], ["In", 0.75, 0.25, 0.2662], ["Ga", 0.5, 0.5, 0.2662], ["In", 0.75, 0.75, 0.2662], ["As", 0.1151, 0.375, 0.2218], ["As", 0.385, 0.125, 0.2218], ["As", 0.1151, 0.875, 0.2218], ["As", 0.385, 0.625, 0.2218], ["As", 0.6151, 0.375, 0.2218], ["As", 0.885, 0.125, 0.2218], ["As", 0.6151, 0.875, 0.2218], ["As", 0.885, 0.625, 0.2218], ["Ga", 0.0, 0.25, 0.1774], ["In", 0.25, 0.0, 0.1774], ["Ga", 0.0, 0.75, 0.1774], ["In", 0.25, 0.5, 0.1774], ["Ga", 0.5, 0.25, 0.1774], ["In", 0.75, 0.0, 0.1774], ["Ga", 0.5, 0.75, 0.1774], ["In", 0.75, 0.5, 0.1774], ["As", 0.1151, 0.125, 0.1331], ["As", 0.385, 0.375, 0.1331], ["As", 0.1151, 0.625, 0.1331], ["As", 0.385, 0.875, 0.1331], ["As", 0.6151, 0.125, 0.1331], ["As", 0.885, 0.375, 0.1331], ["As", 0.6151, 0.625, 0.1331], ["As", 0.885, 0.875, 0.1331], ["Ga", 0.9984, 0.0013, 0.0856], ["In", 0.2472, 0.2478, 0.0881], ["Ga", 0.0096, 0.4953, 0.0886], ["In", 0.2441, 0.7494, 0.0866], ["Ga", 0.5027, 0.9949, 0.0911], ["In", 0.7535, 0.2466, 0.087], ["Ga", 0.4995, 0.5023, 0.0895], ["In", 0.7484, 0.7517, 0.089], ["As", 0.1028, 0.3603, 0.0398], ["As", 0.3911, 0.1183, 0.0487], ["As", 0.1101, 0.8753, 0.0404], ["As", 0.3748, 0.6113, 0.0411], ["As", 0.6167, 0.3821, 0.0464], ["As", 0.8772, 0.1216, 0.0361], ["As", 0.6007, 0.8622, 0.0448], ["As", 0.9028, 0.6379, 0.0483], ["Ga", 0.9585, 0.2676, 0.9871], ["In", 0.2663, 0.9911, 0.0025], ["Ga", 0.9777, 0.7684, 0.9946], ["In", 0.2847, 0.434, 0.0029], ["Ga", 0.5108, 0.2388, 0.0067], ["In", 0.7152, 0.0013, 0.9996], ["Ga", 0.4607, 0.7548, 0.997], ["In", 0.774, 0.5035, 0.0122], ["O", 0.7213, 0.9598, 0.7166], ["Y", 0.9265, 0.8885, 0.8309], ["O", 0.0392, 0.9534, 0.7858], ["O", 0.2412, 0.4639, 0.7151], ["O", 0.7966, 0.8576, 0.4983], ["O", 0.1031, 0.6657, 0.7437], ["O", 0.5263, 0.6546, 0.5859], ["Y", 0.2606, 0.9838, 0.6733], ["O", 0.3734, 0.8721, 0.9753], ["O", 0.407, 0.3845, 0.5902], ["O", 0.4165, 0.8716, 0.6052], ["Mg", 0.6608, 0.5689, 0.6875], ["Mg", 0.4739, 0.8851, 0.9281], ["Y", 0.626, 0.884, 0.8263], ["Y", 0.5673, 0.3396, 0.8364], ["Mg", 0.1127, 0.3689, 0.9142], ["Y", 0.7634, 0.1167, 0.6081], ["Mg", 0.9489, 0.4442, 0.8483], ["Mg", 0.2448, 0.5766, 0.7588], ["Mg", 0.567, 0.017, 0.6946], ["O", 0.9809, 0.6035, 0.4876], ["O", 0.8051, 0.6135, 0.7169], ["Mg", 0.0867, 0.7976, 0.7043], ["Y", 0.1322, 0.106, 0.9086], ["O", 0.2209, 0.7178, 0.4985], ["O", 0.414, 0.1145, 0.5664], ["Y", 0.6271, 0.0998, 0.9124], ["Mg", 0.897, 0.9202, 0.9191], ["O", 0.6829, 0.6047, 0.4715], ["Mg", 0.1712, 0.6036, 0.9324], ["Mg", 0.9232, 0.9996, 0.7019], ["O", 0.8582, 0.8518, 0.9715], ["O", 0.8729, 0.2539, 0.6403], ["O", 0.5315, 0.9617, 0.8782], ["O", 0.7931, 0.7817, 0.8033], ["O", 0.2759, 0.9815, 0.8926], ["O", 0.8307, 0.5083, 0.8842], ["Mg", 0.8749, 0.7426, 0.5631], ["O", 0.6109, 0.1583, 0.9749], ["O", 0.0333, 0.948, 0.8857], ["Y", 0.1482, 0.6537, 0.618], ["O", 0.0044, 0.5681, 0.6535], ["O", 0.9148, 0.3849, 0.7339], ["O", 0.6255, 0.4756, 0.7386], ["O", 0.2364, 0.4552, 0.9424], ["O", 0.9188, 0.8246, 0.7019], ["O", 0.7702, 0.0145, 0.8156], ["O", 0.6995, 0.2682, 0.8864], ["Y", 0.0456, 0.3057, 0.5332], ["O", 0.1723, 0.1834, 0.5622], ["O", 0.4389, 0.3017, 0.7837], ["O", 0.2339, 0.9121, 0.5469], ["Y", 0.2631, 0.2783, 0.6972], ["O", 0.7425, 0.5884, 0.9572], ["Mg", 0.4276, 0.1328, 0.7632], ["Y", 0.4748, 0.6023, 0.8829], ["O", 0.8494, 0.7623, 0.8899], ["O", 0.8712, 0.0008, 0.6441], ["O", 0.0436, 0.683, 0.5635], ["O", 0.884, 0.1574, 0.5542], ["Mg", 0.5392, 0.5911, 0.7728], ["Y", 0.0595, 0.4792, 0.7085], ["O", 0.8041, 0.0475, 0.899], ["O", 0.3947, 0.6343, 0.7457], ["O", 0.1502, 0.1503, 0.4709], ["O", 0.5107, 0.7182, 0.9441], ["O", 0.1595, 0.5032, 0.803], ["Y", 0.5631, 0.3803, 0.6312], ["O", 0.7268, 0.4967, 0.6368], ["O", 0.5408, 0.4453, 0.9067], ["Mg", 0.5134, 0.003, 0.5948], ["O", 0.8308, 0.7579, 0.6214], ["Y", 0.7222, 0.4173, 0.9259], ["Mg", 0.3825, 0.5292, 0.6933], ["O", 0.8853, 0.5374, 0.8029], ["Y", 0.7482, 0.7834, 0.7384], ["Mg", 0.8843, 0.68, 0.6706], ["O", 0.0173, 0.251, 0.9363], ["O", 0.1657, 0.4312, 0.5116], ["O", 0.2842, 0.1281, 0.803], ["O", 0.9491, 0.8954, 0.5655], ["O", 0.8409, 0.3694, 0.9765], ["O", 0.0648, 0.7494, 0.8282], ["Mg", 0.7416, 0.8871, 0.6548], ["Y", 0.1927, 0.8298, 0.8711], ["O", 0.4416, 0.3484, 0.6847], ["O", 0.7552, 0.632, 0.5509], ["O", 0.0865, 0.0487, 0.6895], ["Y", 0.388, 0.0441, 0.8475], ["Mg", 0.9343, 0.6229, 0.9118], ["O", 0.4864, 0.5199, 0.4997], ["O", 0.4946, 0.9895, 0.7907], ["Y", 0.4735, 0.7561, 0.6513], ["Mg", 0.7962, 0.4841, 0.7541], ["O", 0.2544, 0.167, 0.6422], ["Y", 0.7251, 0.1099, 0.7601], ["Y", 0.2711, 0.074, 0.5206], ["Mg", 0.3176, 0.2274, 0.5928], ["O", 0.0424, 0.6885, 0.9518], ["O", 0.0791, 0.3128, 0.6776], ["O", 0.0621, 0.3553, 0.5952], ["Mg", 0.596, 0.6376, 0.5273], ["O", 0.1398, 0.2641, 0.7608], ["Mg", 0.5364, 0.3289, 0.7343], ["Y", 0.0854, 0.8375, 0.5236], ["Y", 0.6259, 0.9212, 0.5059], ["O", 0.962, 0.286, 0.8322], ["O", 0.2903, 0.847, 0.8144], ["O", 0.2142, 0.2675, 0.881], ["O", 0.3122, 0.1081, 0.7204], ["Mg", 0.7787, 0.2872, 0.5444], ["O", 0.6151, 0.7319, 0.8716], ["O", 0.5782, 0.7607, 0.7745], ["O", 0.8796, 0.4116, 0.5514], ["Y", 0.071, 0.1924, 0.6247], ["Y", 0.753, 0.6318, 0.8411], ["Mg", 0.0284, 0.6176, 0.7947], ["Mg", 0.9766, 0.2777, 0.774], ["O", 0.1149, 0.8185, 0.6459], ["Mg", 0.6921, 0.643, 0.6063], ["Y", 0.3654, 0.7726, 0.5496], ["O", 0.6329, 0.9318, 0.9485], ["Mg", 0.1475, 0.8243, 0.7823], ["O", 0.5171, 0.7832, 0.5144], ["O", 0.2747, 0.6684, 0.8907], ["O", 0.4039, 0.3195, 0.9774], ["O", 0.4389, 0.9018, 0.6954], ["O", 0.2812, 0.5989, 0.5674], ["O", 0.6465, 0.0342, 0.5562], ["O", 0.3555, 0.4528, 0.8558], ["O", 0.1812, 0.0957, 0.9665], ["Y", 0.3426, 0.4406, 0.5284], ["Y", 0.3774, 0.3363, 0.911], ["O", 0.2173, 0.8807, 0.731], ["Y", 0.2583, 0.3127, 0.8128], ["O", 0.6241, 0.0101, 0.6394], ["Y", 0.901, 0.4292, 0.6155], ["Y", 0.8216, 0.1789, 0.8505], ["Y", 0.7009, 0.7575, 0.9352], ["O", 0.3457, 0.9417, 0.4664], ["Y", 0.1507, 0.0749, 0.7563], ["Mg", 0.9244, 0.2584, 0.6957], ["O", 0.5893, 0.5332, 0.8267], ["Mg", 0.8898, 0.0044, 0.5277], ["O", 0.6536, 0.2679, 0.5861], ["O", 0.3141, 0.6404, 0.6506], ["O", 0.6528, 0.7445, 0.6735], ["O", 0.5428, 0.0687, 0.4795], ["Y", 0.5449, 0.1965, 0.5266], ["Mg", 0.9671, 0.8782, 0.6233], ["Mg", 0.4005, 0.5571, 0.6074], ["O", 0.569, 0.1599, 0.7275], ["O", 0.4708, 0.2037, 0.875], ["O", 0.5135, 0.55, 0.6573], ["O", 0.9001, 0.1458, 0.7382], ["Mg", 0.2136, 0.545, 0.8557], ["O", 0.0672, 0.5158, 0.888], ["O", 0.8898, 0.4029, 0.4682], ["Y", 0.4045, 0.836, 0.758], ["O", 0.0126, 0.9788, 0.4903], ["Mg", 0.1221, 0.5904, 0.5206], ["Mg", 0.836, 0.5289, 0.5108], ["O", 0.366, 0.2656, 0.4999], ["O", 0.7047, 0.255, 0.8024], ["O", 0.6902, 0.2716, 0.4974]]}, "structure_after_r2scan": {"lattice_angstrom": [[11.782, 0.0, 0.0], [0.0, 11.782, 0.0], [0.0, 0.0, 33.197]], "sites_fractional": [["Ga", 0.0434, 0.0338, 0.4455], ["In", 0.2436, 0.2642, 0.4524], ["Ga", 0.9729, 0.5017, 0.4412], ["In", 0.2783, 0.7716, 0.4456], ["Ga", 0.4543, 0.0043, 0.4356], ["In", 0.7596, 0.2747, 0.4435], ["Ga", 0.5381, 0.5301, 0.4471], ["In", 0.755, 0.745, 0.4437], ["As", 0.1153, 0.3856, 0.4031], ["As", 0.3678, 0.1499, 0.3962], ["As", 0.1218, 0.8773, 0.4009], ["As", 0.3978, 0.6319, 0.4023], ["As", 0.6108, 0.3791, 0.3999], ["As", 0.8921, 0.1307, 0.4041], ["As", 0.6049, 0.8768, 0.4019], ["As", 0.8858, 0.6375, 0.3947], ["Ga", 0.0035, 0.2538, 0.3568], ["In", 0.2503, 0.0018, 0.3544], ["Ga", 0.0071, 0.7591, 0.3538], ["In", 0.2553, 0.5054, 0.3575], ["Ga", 0.5013, 0.2541, 0.354], ["In", 0.7511, 0.0012, 0.3587], ["Ga", 0.5033, 0.7524, 0.3545], ["In", 0.7485, 0.501, 0.3551], ["As", 0.1151, 0.125, 0.3105], ["As", 0.385, 0.375, 0.3105], ["As", 0.1151, 0.625, 0.3105], ["As", 0.385, 0.875, 0.3105], ["As", 0.6151, 0.125, 0.3105], ["As", 0.885, 0.375, 0.3105], ["As", 0.6151, 0.625, 0.3105], ["As", 0.885, 0.875, 0.3105], ["Ga", 0.0, 0.0, 0.2662], ["In", 0.25, 0.25, 0.2662], ["Ga", 0.0, 0.5, 0.2662], ["In", 0.25, 0.75, 0.2662], ["Ga", 0.5, 0.0, 0.2662], ["In", 0.75, 0.25, 0.2662], ["Ga", 0.5, 0.5, 0.2662], ["In", 0.75, 0.75, 0.2662], ["As", 0.1151, 0.375, 0.2218], ["As", 0.385, 0.125, 0.2218], ["As", 0.1151, 0.875, 0.2218], ["As", 0.385, 0.625, 0.2218], ["As", 0.6151, 0.375, 0.2218], ["As", 0.885, 0.125, 0.2218], ["As", 0.6151, 0.875, 0.2218], ["As", 0.885, 0.625, 0.2218], ["Ga", 0.0, 0.25, 0.1774], ["In", 0.25, 0.0, 0.1774], ["Ga", 0.0, 0.75, 0.1774], ["In", 0.25, 0.5, 0.1774], ["Ga", 0.5, 0.25, 0.1774], ["In", 0.75, 0.0, 0.1774], ["Ga", 0.5, 0.75, 0.1774], ["In", 0.75, 0.5, 0.1774], ["As", 0.1151, 0.125, 0.1331], ["As", 0.385, 0.375, 0.1331], ["As", 0.1151, 0.625, 0.1331], ["As", 0.385, 0.875, 0.1331], ["As", 0.6151, 0.125, 0.1331], ["As", 0.885, 0.375, 0.1331], ["As", 0.6151, 0.625, 0.1331], ["As", 0.885, 0.875, 0.1331], ["Ga", 0.0007, 0.9975, 0.0856], ["In", 0.2499, 0.246, 0.0883], ["Ga", 0.0115, 0.4907, 0.0891], ["In", 0.2455, 0.7489, 0.0859], ["Ga", 0.5067, 0.9913, 0.0908], ["In", 0.7523, 0.2461, 0.0875], ["Ga", 0.4994, 0.5015, 0.0889], ["In", 0.7513, 0.7467, 0.0899], ["As", 0.0983, 0.3518, 0.0407], ["As", 0.4004, 0.1213, 0.0495], ["As", 0.1129, 0.8746, 0.038], ["As", 0.3696, 0.6042, 0.0412], ["As", 0.6194, 0.3819, 0.0457], ["As", 0.8731, 0.1114, 0.0385], ["As", 0.5997, 0.8503, 0.046], ["As", 0.9033, 0.6297, 0.0492], ["Ga", 0.9529, 0.2495, 0.9892], ["In", 0.2734, 0.999, 0.0039], ["Ga", 0.9821, 0.7481, 0.9946], ["In", 0.2756, 0.4269, 0.0021], ["Ga", 0.5148, 0.2415, 0.0049], ["In", 0.7463, 0.9565, 0.0018], ["Ga", 0.4557, 0.749, 0.9982], ["In", 0.7779, 0.497, 0.0094], ["O", 0.714, 0.9198, 0.716], ["Y", 0.916, 0.8478, 0.8305], ["O", 0.029, 0.9103, 0.7846], ["O", 0.2347, 0.4251, 0.7145], ["O", 0.7827, 0.8546, 0.4923], ["O", 0.0934, 0.626, 0.7437], ["O", 0.5208, 0.6259, 0.586], ["Y", 0.258, 0.944, 0.6723], ["O", 0.3724, 0.8701, 0.98], ["O", 0.4084, 0.3499, 0.5895], ["O", 0.3996, 0.841, 0.6083], ["Mg", 0.6554, 0.5313, 0.687], ["Mg", 0.4234, 0.8607, 0.9244], ["Y", 0.6169, 0.8437, 0.8262], ["Y", 0.5521, 0.3004, 0.8374], ["Mg", 0.0986, 0.3257, 0.9146], ["Y", 0.7573, 0.0775, 0.6065], ["Mg", 0.9277, 0.4051, 0.8514], ["Mg", 0.2371, 0.5374, 0.7583], ["Mg", 0.561, 0.9756, 0.6937], ["O", 0.9824, 0.5831, 0.4889], ["O", 0.7986, 0.5745, 0.7172], ["Mg", 0.0782, 0.7577, 0.7027], ["Y", 0.131, 0.0687, 0.9098], ["O", 0.221, 0.6877, 0.4973], ["O", 0.4062, 0.0798, 0.5654], ["Y", 0.6216, 0.0686, 0.9151], ["Mg", 0.8879, 0.8882, 0.9175], ["O", 0.6604, 0.6107, 0.4679], ["Mg", 0.1425, 0.5609, 0.9288], ["Mg", 0.9173, 0.9609, 0.7003], ["O", 0.8678, 0.8406, 0.9737], ["O", 0.8689, 0.2139, 0.6401], ["O", 0.5289, 0.9222, 0.8809], ["O", 0.7823, 0.7405, 0.804], ["O", 0.2827, 0.9229, 0.894], ["O", 0.8077, 0.4704, 0.8864], ["Mg", 0.8757, 0.6985, 0.5645], ["O", 0.6089, 0.1855, 0.9661], ["O", 0.0305, 0.9091, 0.8859], ["Y", 0.1424, 0.6126, 0.6182], ["O", 0.9971, 0.5281, 0.6534], ["O", 0.9083, 0.3455, 0.7338], ["O", 0.6179, 0.4357, 0.738], ["O", 0.2187, 0.4182, 0.942], ["O", 0.9107, 0.7857, 0.7011], ["O", 0.7594, 0.9735, 0.8143], ["O", 0.6901, 0.2361, 0.8844], ["Y", 0.0461, 0.2663, 0.5343], ["O", 0.1661, 0.1459, 0.5639], ["O", 0.4268, 0.2573, 0.7836], ["O", 0.2246, 0.8796, 0.5448], ["Y", 0.2582, 0.2383, 0.6983], ["O", 0.7403, 0.5768, 0.9546], ["Mg", 0.42, 0.0892, 0.763], ["Y", 0.457, 0.5569, 0.881], ["O", 0.8287, 0.7373, 0.8905], ["O", 0.8642, 0.9614, 0.6428], ["O", 0.043, 0.6455, 0.5638], ["O", 0.8768, 0.1203, 0.5526], ["Mg", 0.5304, 0.5514, 0.7717], ["Y", 0.0528, 0.4397, 0.7083], ["O", 0.7986, 0.0177, 0.8979], ["O", 0.3867, 0.5948, 0.7446], ["O", 0.1337, 0.1396, 0.4749], ["O", 0.4879, 0.7061, 0.9444], ["O", 0.1525, 0.4612, 0.8017], ["Y", 0.5591, 0.3419, 0.6325], ["O", 0.7233, 0.4606, 0.636], ["O", 0.5257, 0.4073, 0.9073], ["Mg", 0.5038, 0.9671, 0.5942], ["O", 0.8255, 0.718, 0.6209], ["Y", 0.6994, 0.3684, 0.9292], ["Mg", 0.3766, 0.4896, 0.6927], ["O", 0.8715, 0.4959, 0.8042], ["Y", 0.7416, 0.7442, 0.7384], ["Mg", 0.8761, 0.6398, 0.6702], ["O", 0.0147, 0.2044, 0.9411], ["O", 0.1674, 0.394, 0.5086], ["O", 0.2731, 0.081, 0.8042], ["O", 0.9386, 0.8543, 0.5626], ["O", 0.8464, 0.3589, 0.9753], ["O", 0.0484, 0.7079, 0.8271], ["Mg", 0.7366, 0.8485, 0.6549], ["Y", 0.1807, 0.7842, 0.8682], ["O", 0.4362, 0.3097, 0.6853], ["O", 0.7505, 0.598, 0.549], ["O", 0.0799, 0.0131, 0.6873], ["Y", 0.3853, 0.0068, 0.8483], ["Mg", 0.8876, 0.5932, 0.9204], ["O", 0.4795, 0.5012, 0.498], ["O", 0.4836, 0.9471, 0.7923], ["Y", 0.4679, 0.7204, 0.6514], ["Mg", 0.7883, 0.4439, 0.7538], ["O", 0.2526, 0.1311, 0.6426], ["Y", 0.7176, 0.0698, 0.759], ["Y", 0.2636, 0.0425, 0.52], ["Mg", 0.3128, 0.193, 0.5927], ["O", 0.0234, 0.655, 0.9515], ["O", 0.0746, 0.2742, 0.678], ["O", 0.0607, 0.3194, 0.596], ["Mg", 0.5897, 0.6188, 0.5257], ["O", 0.1318, 0.2213, 0.7612], ["Mg", 0.529, 0.287, 0.7354], ["Y", 0.0771, 0.8006, 0.5211], ["Y", 0.6107, 0.9033, 0.5036], ["O", 0.9471, 0.2488, 0.8324], ["O", 0.277, 0.7927, 0.8117], ["O", 0.1978, 0.2248, 0.88], ["O", 0.3044, 0.0666, 0.7208], ["Mg", 0.7757, 0.2532, 0.5441], ["O", 0.5959, 0.6892, 0.8702], ["O", 0.5705, 0.7202, 0.7739], ["O", 0.8822, 0.375, 0.55], ["Y", 0.069, 0.1536, 0.6259], ["Y", 0.7369, 0.5896, 0.8413], ["Mg", 0.0181, 0.5721, 0.7954], ["Mg", 0.9702, 0.2404, 0.7746], ["O", 0.1059, 0.7779, 0.6444], ["Mg", 0.6863, 0.6059, 0.6053], ["Y", 0.3544, 0.7418, 0.5514], ["O", 0.6441, 0.9161, 0.9529], ["Mg", 0.1333, 0.7778, 0.7799], ["O", 0.505, 0.7654, 0.5176], ["O", 0.2572, 0.6235, 0.8891], ["O", 0.3995, 0.3194, 0.98], ["O", 0.432, 0.8629, 0.6961], ["O", 0.2763, 0.5624, 0.5669], ["O", 0.6348, 0.0063, 0.5557], ["O", 0.3437, 0.4042, 0.8569], ["O", 0.2398, 0.1018, 0.9566], ["Y", 0.3448, 0.4143, 0.5285], ["Y", 0.3609, 0.2894, 0.9149], ["O", 0.2071, 0.8412, 0.7295], ["Y", 0.2483, 0.2673, 0.813], ["O", 0.6172, 0.9692, 0.6383], ["Y", 0.8971, 0.3882, 0.6155], ["Y", 0.8073, 0.1407, 0.8484], ["Y", 0.6694, 0.7398, 0.9308], ["O", 0.3413, 0.93, 0.4655], ["Y", 0.1423, 0.0315, 0.7556], ["Mg", 0.9211, 0.2178, 0.6958], ["O", 0.5722, 0.4921, 0.8261], ["Mg", 0.8819, 0.9682, 0.5245], ["O", 0.6521, 0.2346, 0.5868], ["O", 0.3098, 0.6037, 0.65], ["O", 0.6475, 0.7064, 0.6735], ["O", 0.5371, 0.0556, 0.4784], ["Y", 0.537, 0.1733, 0.528], ["Mg", 0.9601, 0.8404, 0.6212], ["Mg", 0.3991, 0.5225, 0.6073], ["O", 0.5603, 0.1174, 0.727], ["O", 0.4585, 0.1641, 0.8761], ["O", 0.5085, 0.5122, 0.6567], ["O", 0.8932, 0.1057, 0.738], ["Mg", 0.2004, 0.4943, 0.8558], ["O", 0.0534, 0.4675, 0.8866], ["O", 0.8685, 0.4015, 0.4631], ["Y", 0.3944, 0.7935, 0.7578], ["O", 0.0149, 0.9508, 0.4901], ["Mg", 0.1249, 0.5563, 0.5198], ["Mg", 0.8408, 0.4984, 0.5118], ["O", 0.3599, 0.2397, 0.5025], ["O", 0.6862, 0.2135, 0.801], ["O", 0.6828, 0.2515, 0.498]]}, "definitions": "The barrier for holes is the channel's valence edge less the insulator's, and that for electrons is the insulator's conduction edge less the channel's. By our own rule, the glass's valence edge passes over one filled level for every 20 anions, which in oxides usually puts it 0.2 to 0.7 eV under the highest, and with nitrogen can put it further. Its conduction edge passes over up to as many empty levels that are spread over fewer than ten atoms.", "run_times": ["r²SCAN and HSE06 on the channel's crystal in our DFT code (8 atoms): 279 s on 16 vCPUs (AMD EPYC).", "melt, quench and vibrations of the glass with PET-MAD, 6 runs (108 atoms): 1,428 to 1,977 s each on 4 vCPUs (AMD EPYC).", "r²SCAN relaxation of the glass in our DFT code, 6 runs (108 atoms): 84 to 479 s each on 16 vCPUs (AMD EPYC, Intel Xeon).", "levels of the glass in our DFT code, once with HSE06 and twice with dielectric-dependent PBE0, 6 runs (108 atoms): 195 to 563 s each on 16 vCPUs (AMD EPYC, Intel Xeon).", "melt and quench of the insulator on the channel with PET-MAD, 10 runs (253 atoms): 1,013 to 1,316 s each on 16 vCPUs (AMD EPYC).", "r²SCAN relaxation of the stack in our DFT code, 10 runs (253 atoms): 282 to 669 s each on 16 vCPUs (AMD EPYC, Intel Xeon)."]}